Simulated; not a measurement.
{"formula": "Y5Cu2Ag", "space_group": "I4/mcm", "property": "relaxed structure and formation energy", "method": {"name": "r²SCAN", "program": "dft", "known_error": "On alloys and other crystals with few anions or none in our tests, it missed measured formation enthalpies by 0.05 eV per atom and volumes by 1.5% on average. Its competing phases and elements may have used any of our builds. Put on one zero, their energies agreed within 0.13 meV per atom in nine of ten, but about one magnetic run in fifty ended in another state."}, "notes": ["A learned potential took the relaxation's first steps, and DFT finished it. No distortion of lower symmetry was looked for, except any that an order of spins or orbitals brings, so the crystal may be unstable against one.", "The hull is built from a list of measured and predicted phases of these elements, in the same method. Most of those were relaxed by a learned potential and then loosely by DFT, which in a few left the potential's cell as it was.", "In our tests the cohesive energies of 22 transition metals missed by 0.4 eV per atom on average, and a compound carries its elements' errors in proportion.", "The states at the Fermi level are averaged over about 0.1 eV.", "A label such as Y1 counts that element's sites, in the structure's order.", "The formation energy is relative to hcp Y (ferromagnetic in r²SCAN, unlike the real metal; the moments lower that metal by about 40 meV per Y atom), fcc Cu and fcc Ag.", "Our list of phases has no other structure of this formula, so none was compared."], "caution": "Some of these results are doubtful; see the notes after them.", "values": {"formation_energy_eV_per_atom": -0.164, "energy_above_hull_meV_per_atom": 40, "cohesive_energy_eV_per_atom": 4.07, "band_gap_eV": 0.0, "states_at_fermi_level_per_eV_per_atom": 0.96, "unenhanced_sommerfeld_coefficient_mJ_per_K2_per_mol_of_atoms": 2.26, "density_g_per_cm3": 5.67, "volume_Å3_per_atom": 24.87, "magnetic_order": "ferromagnetic", "kind_of_order_is_decided_in_this_method": true, "net_moment_μB_per_formula_unit": 0.79, "dimensions_of_bonding": 3, "is_polar": false, "nearest_neighbours_Å": {"Cu–Cu": 2.8, "Y–Cu": 2.9, "Y–Ag": 3.2}, "neighbours": {"Y1": "4 Cu at 3.11 Å, 2 Ag at 3.20 Å and 8 Y at 3.47 Å", "Y2": "3 Cu (2 at 2.90 and 1 at 2.99 Å), 2 Ag at 3.28 Å and 5 Y at 3.44 to 3.60 Å", "Cu": "1 Cu at 2.80 Å and 8 Y (4 at 2.90, 2 at 2.99 and 2 at 3.11 Å)", "Ag": "10 Y (2 at 3.20 and 8 at 3.28 Å)"}, "lowest_mixture_of_other_formulas": [{"formula": "YCu", "space_group": "Pnma", "share_of_atoms": 0.5, "formation_energy_eV_per_atom": -0.242, "structure_is_from": "the Materials Project"}, {"formula": "Y2Ag", "space_group": "Pnma", "share_of_atoms": 0.375, "formation_energy_eV_per_atom": -0.221, "structure_is_by_analogy": true}, {"formula": "Y", "share_of_atoms": 0.125}], "energy_above_that_mixture_meV_per_atom": 40}, "structure": {"cell": {"a": 7.883, "c": 12.805}, "sites": [["Y", "4c", 0, 0, 0], ["Y", "16l", 0.1601, 0.6601, 0.1406], ["Cu", "8h", 0.3743, 0.8743, 0], ["Ag", "4a", 0, 0, 0.25]], "relaxed_in": "r²SCAN", "before_relaxation": {"source": "a calculated one from the Alexandria database", "space_group": "I4/mcm", "cell": {"a": 7.87, "c": 12.979}, "sites": [["Y", "4c", 0, 0, 0], ["Y", "16l", 0.1596, 0.6596, 0.1418], ["Cu", "8h", 0.3742, 0.8742, 0], ["Ag", "4a", 0, 0, 0.25]]}}, "notes_on_the_results": {"notes": ["DFT often gives a metal weak moments that the real one lacks, so this one's may not be real."]}, "run_times": {"relaxation_and_ground_state": ["The learned potential PET-MAD, first guess at the structure, which DFT may not use (16 atoms): 17 s on 4 vCPUs (AMD EPYC).", "r²SCAN single point, 3 runs (16 atoms): from 31 s (5×5×5 k-mesh, light settings) to 86 s (3×3×3 k-mesh, spin-polarised) on 4 vCPUs (Intel Xeon), summing to 2.9 min.", "r²SCAN single point, 7 runs (16 atoms, spin-polarised): from 20 s to 72 s (both of those: 5×5×5 k-mesh, light settings) on 16 vCPUs (AMD EPYC), summing to 4.6 min.", "r²SCAN relaxation, 2 runs (16 atoms): 17 s (5×5×5 k-mesh, 6 steps) and 58 s (245 k-points, spin-polarised, 4 steps) on 16 vCPUs (AMD EPYC).", "r²SCAN single point with band energies (16 atoms, 245 k-points, bands at 70 k-points, spin-polarised): 51 s on 16 vCPUs (AMD EPYC).", "Together these used 2.0 vCPU-hours."]}}